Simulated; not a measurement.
{"formula": "LiSi2N3", "space_group": "Cmc2_1", "property": "electronic permittivity and Born charges", "method": {"name": "HSE06 perturbation theory, with the ions held, on the structure from r²SCAN", "program": "dft", "known_error": "In our tests of HSE06 on 19 crystals without moments, the electronic permittivity was typically 2% from the measured one, and at worst 35% too low."}, "notes": ["The indices and the reflectance, at normal incidence, hold well below the gap and above the vibrations, and the polarisability is by Clausius and Mossotti's relation. A single permittivity is a mean over directions, and the single index and the reflectance follow from the mean electronic permittivity. The principal indices are listed lowest first, and the birefringence is their spread.", "Tensors have x along a and y in the plane of a and b, and a Born tensor is that of the atom at its site's listed position, with a row for each direction of the field. An element's sites are numbered in the structure's order.", "The structure's stability wasn't tested in HSE06.", "The remaining notes are on the crystal's structure and ground state.", "The gap in r²SCAN is typically 20 to 30% too narrow, by our tests."], "values": {"electronic_permittivity": 3.96, "refractive_index": 1.99, "principal_refractive_indices": [1.963, 2.002, 2.003], "birefringence": 0.04, "reflectance_below_the_gap": 0.11, "electronic_polarisability_Å3_per_formula_unit": 6.89, "electronic_permittivity_tensor": [[4.01, 0, 0], [0, 3.85, 0], [0, 0, 4.01]], "born_charges_e": [{"site": "Li", "mean": 1.04, "tensor": [[0.99, 0, 0], [0, 1.05, 0.01], [0, 0.02, 1.07]]}, {"site": "Si", "mean": 3.26, "tensor": [[3.42, 0.2, -0.11], [-0.25, 3.09, -0.08], [0.12, -0.02, 3.27]]}, {"site": "N1", "mean": -2.46, "tensor": [[-3.46, 0, 0], [0, -1.97, 0.11], [0, 0.04, -1.96]]}, {"site": "N2", "mean": -2.55, "tensor": [[-2.19, 0.44, 0.35], [0.57, -2.63, 0.12], [0.26, 0.18, -2.82]]}]}, "structure": {"cell": {"a": 9.206, "b": 5.286, "c": 4.778}, "sites": [["Li", "4a", 0, 0.159, 0], ["Si", "8b", 0.1658, 0.3366, 0.4875], ["N", "4a", 0, 0.2255, 0.5666], ["N", "8b", 0.1981, 0.3606, 0.126]], "relaxed_in": "r²SCAN", "starting_structure": "a calculated one from the Materials Project"}, "ground_state": {"method": "r²SCAN", "program": "dft", "energy_above_hull_meV_per_atom": 0, "magnetic_order": "none"}, "run_times": {"this_property": ["HSE06 single point (12 atoms, 3×3×3 k-mesh): 8 s on 16 vCPUs (AMD EPYC).", "HSE06 DFPT permittivity and Born charges with their ground state (12 atoms, 3×3×3 k-mesh, further k-points of its own for the field's response): 31 s on 16 vCPUs (AMD EPYC).", "Together these used 10 vCPU-minutes."]}}